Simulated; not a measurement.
{"formula": "Ag2VO2(PO4)", "space_group": "C2/m", "property": "band gap under pressure", "method": {"name": "r²SCAN, from cells of slightly less and more volume with the shape and atoms relaxed, at 0 K", "program": "dft", "known_error": "In our tests of r²SCAN on nine mostly stiff crystals without moments, the gap's dE/d ln V was on average 1.0 eV from the measured one and its dE/dP 7 meV per GPa, though a soft crystal's error per GPa can be many times that."}, "notes": ["The remaining notes are on the crystal's structure and ground state.", "r²SCAN puts Cu's and Ag's filled d levels too high, so such a compound's gap is typically 0.8 to 1.5 eV too narrow, and can close."], "caution": "Some of these results are doubtful; see the notes after them.", "values": {"gap_slope_with_pressure_meV_per_GPa": null, "gap_slope_with_log_volume_eV": null, "least_direct_gap_slope_with_log_volume_eV": null, "hydrostatic_bulk_modulus_GPa": 69.3}, "structure": {"cell": {"a": 12.331, "b": 6.251, "c": 6.332, "beta": 90.43}, "sites": [["Ag", "8j", 0.1184, 0.2443, 0.1167], ["V", "4i", 0.3838, 0, 0.4111], ["P", "4i", 0.1523, 0, 0.6488], ["O", "4i", 0.0945, 0, 0.8614], ["O", "4i", 0.2769, 0, 0.678], ["O", "4i", 0.2979, 0, 0.2153], ["O", "4i", 0.4934, 0, 0.7062], ["O", "8j", 0.1186, 0.1983, 0.519]], "relaxed_in": "r²SCAN", "starting_structure": "a measured one from the Crystallography Open Database"}, "ground_state": {"method": "r²SCAN", "program": "dft", "energy_above_hull_meV_per_atom": 0, "band_gap_eV": 2.0, "magnetic_order": "none"}, "notes_on_the_results": {"notes": ["With 2% less and more volume (steps of 0.02 in ln V), and the shape and atoms relaxed, the pressure changes by +1.51 and −1.26 GPa, which is a bulk modulus of 69.3 GPa. Each 1% of volume changes a by 0.56%, b by 0.11% and c by 0.32%, and the angles too.", "The r²SCAN gap changes by −2 meV when squeezed and by −15 meV when stretched. Those make no single slope. The squeezed side alone gives a dE/d ln V of 0.08 eV and the stretched side −0.75, and neither counts as a result.", "The least direct gap changes by −7 meV when squeezed and by −10 meV when stretched. Those make no single slope. The squeezed side alone gives a dE/d ln V of 0.33 eV and the stretched side −0.51, and neither counts as a result.", "Its elastic constants didn't settle whether the structure is mechanically stable, and these results are for it with its symmetry kept."]}, "run_times": {"this_property": ["r²SCAN relaxation in a fixed cell, 7 runs (20 atoms, 144 k-points): from 14 s (1 step) to 34 s (7 steps) on 16 vCPUs (AMD EPYC), summing to 2.8 min.", "r²SCAN single point with band energies, 3 runs (20 atoms, 36 k-points, bands at 60 k-points): 7 to 11 s each on 16 vCPUs, summing to 26 s.", "Together these used 52 vCPU-minutes."]}}